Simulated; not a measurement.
{"what": "The passage of one Cr atom through monolayer 1H-WS₂ with two neighbouring S vacancies in the upper face.", "series": ["Metals through monolayer 1H-WS₂ with two neighbouring S vacancies in the upper face (the metal changes)", "Cr through openings in monolayer 1H-WS₂ (the opening changes)"], "method": "Plane-wave PAW DFT in our DFT code, with a smooth cutoff about 480 eV, Gaussian smearing of 0.01 eV, a dipole correction and a search for lower electronic states at each minimum and top. Structures, and every value that names no other method, are from r²SCAN+rVV10 on Γ alone, at its own lattice constant. The values of HSE06+rVV10, rev-vdW-DF2, RPBE are single points at those structures, and not their own minima or saddles. HSE06's rVV10 has our DFT code's own fitted damping. RPBE has no dispersion. Each value under energies includes the change that r²SCAN+rVV10 gave on a Γ-centred 3×3 k-mesh. The periodic cell is neutral, with one guest, and the sheet free-standing, with no substrate, metal film or field. Energies are static, with no zero-point or thermal terms, and with collinear spin and no spin–orbit coupling.", "search": "The learned potential PET-MAD-S 1.6 proposed the structures: it dropped the atom on up to ten spots of each face (or of one, where they're alike) and put it at 16 random places in the sheet, all within 2.3 Å of the defect's middle, and relaxed 14 ways through, of which 3 had their minima relaxed in DFT. The minima and tops given here were then relaxed in r²SCAN+rVV10, with every atom free and the cell fixed, the tops by a climbing elastic band. The atom was also dropped into the widest channel in r²SCAN+rVV10 itself. The path is the lowest over all those hops, which may be joined through copies by symmetry. Hops that looked far lower than the highest weren't climbed. No path was tried on which the atom stays behind in place of one of the sheet's, so a lower route may exist. The landings and the path were chosen on the coarser k-mesh. In choosing the deepest minimum, one more within 0.15 eV of the lowest was also compared on the finer one.", "lab_check": "The barriers are unchecked, as we found no measured one for a metal's passage through a known opening. Against related measurements, mostly on supported sheets or bulk crystals, r²SCAN+rVV10 missed two of our marks. Taking a top under the free atom's energy plus 0.3 eV as passable, it gave 4 of 5 reported outcomes (3 of them inferred with DFT's help), but not the only one that was blocked, Au at bilayer silica. For K on graphene it gave a binding 46% (0.46 eV) stronger, and a height just over 7% lower, than those on graphite, against marks of 25% and 7%. It met our marks on 6 bond lengths in graphene's holes (1.2% off on average; 4 are EXAFS fits of N-doped carbon powders) and on adatoms' sites and magnetism (5 of 6 right, but not Co's site).", "known_errors": "The search can miss a lower path or minimum. A second one, with other random starts and twice the effort, moved 5 of 58 random cases' barriers by over 0.1 eV: one down by 0.4 eV (53%), and four up by 8 to 14%. Another learned potential led DFT to a barrier over 0.1 eV lower in 2 of 27 (by 4 to 5%), and to such a deeper minimum in 1 of 28 (by 7% of its binding). Cells about twice as large moved 10 barriers by 0.05 eV on average (1.5% of their mean, but 45% of the smallest), and their binding energies by up to 7%, though the cases that depend most on the k-mesh weren't among them. In 4 cases VASP, on the same structures, differed by up to 0.02 eV in the barrier (at most 8%) and up to 0.13 eV in the binding energy (29% of that one).", "definitions": "A minimum counts if the guest has pulled none of the sheet's atoms from its place and lies within 3.1 Å of the defect's axis, or else only where no other was found. A landing is the lowest such one that an atom dropped from that side relaxed into, which can lie within the sheet, or at which the proposed paths stopped at over 2.1 Å from the middle on that side, if the way from there has the same top. A barrier is the path's top over that landing, so it leaves out the energy to get away again afterwards. The binding energy is the free atom's and the empty sheet's, less that of the deepest minimum that counts, which needn't lie on the path. A height is over the sheet's middle plane, as that lies about the atom. The solid metal is antiferromagnetic bcc Cr.", "empty_sheet": {"cell": "W27S52", "unstrained_lattice_constant_A": 3.17, "faces_are_alike": false, "widest_straight_channel_radius_to_the_nuclei_A": 1.66, "cell_moment_muB": {"r²SCAN+rVV10": 0.0, "HSE06+rVV10": 0.0, "rev-vdW-DF2": 0.0, "RPBE": 0.0}, "highest_filled_and_lowest_empty_level_from_the_upper_vacuum_eV": {"r²SCAN+rVV10": [-5.89, -4.6], "HSE06+rVV10": [-6.15, -4.44]}, "about": "This is the lowest form that was found from starts near the plain cut. One whose atoms have hopped to other sites could be lower.", "largest_move_as_the_opening_relaxed_A": 0.27}, "free_atom_moment_muB": {"r²SCAN+rVV10": 6.0, "HSE06+rVV10": 6.0, "rev-vdW-DF2": 6.0, "RPBE": 6.0}, "outcome": "In r²SCAN+rVV10 the cell's moment is 4 μB at the upper landing and 0 at the top, so the barrier assumes that the spin changes freely on the way.", "energies": {"barrier_from_above_eV": {"r²SCAN+rVV10": 3.68, "HSE06+rVV10": 4.5, "rev-vdW-DF2": 2.85, "RPBE": 3.36}, "barrier_from_below_eV": {"r²SCAN+rVV10": 2.46, "HSE06+rVV10": 3.3, "rev-vdW-DF2": 1.57, "RPBE": 2.1}, "binding_energy_eV": {"r²SCAN+rVV10": 2.75, "HSE06+rVV10": 2.71, "rev-vdW-DF2": 2.81, "RPBE": 2.21}, "top_over_the_free_atom_eV": {"r²SCAN+rVV10": 0.93, "HSE06+rVV10": 1.8, "rev-vdW-DF2": 0.04, "RPBE": 1.15}, "deepest_minimum_over_the_solid_metal_eV": {"r²SCAN+rVV10": 1.0}, "top_over_the_solid_metal_eV": {"r²SCAN+rVV10": 4.68}, "deepest_minimum_over_an_adatom_on_the_perfect_sheet_eV": {"r²SCAN+rVV10": -1.7, "HSE06+rVV10": -1.88, "rev-vdW-DF2": -1.74, "RPBE": -1.67}, "top_over_an_adatom_on_the_perfect_sheet_eV": {"r²SCAN+rVV10": 1.98, "HSE06+rVV10": 2.63, "rev-vdW-DF2": 1.12, "RPBE": 1.69}}, "agreement": {"barrier_from_above": "The 4 functionals span 1.65 eV (45% of r²SCAN+rVV10's value), and agree on the sign.", "binding_energy": "The 4 functionals span 0.60 eV (22% of r²SCAN+rVV10's value), and agree on the sign.", "top_over_the_free_atom": "The 4 functionals span 1.76 eV (189% of r²SCAN+rVV10's value), and agree on the sign."}, "rates": {"about": "log₁₀ of the passages a second of an atom at the upper landing, by Arrhenius's law with an assumed, and not calculated, attempt frequency of 10¹³ per second. It leaves out getting away on the far side, and the atom's leaving by easier ways.", "at_100_C": {"r²SCAN+rVV10": -36.7, "HSE06+rVV10": -47.8, "rev-vdW-DF2": -25.5, "RPBE": -32.4, "spread_in_decades": 22.3}, "at_400_C": {"r²SCAN+rVV10": -14.6, "HSE06+rVV10": -20.7, "rev-vdW-DF2": -8.3, "RPBE": -12.2, "spread_in_decades": 12.4}}, "landing_from_above": {"height_A": 2.06, "nearest_neighbours_A": {"W": [2.62, 2.73, 2.99]}, "guest_hirshfeld_moment_muB": 3.98, "guest_bader_charge_e": 0.72, "largest_move_of_a_sheet_atom_A": 0.13, "cell_moment_muB": {"r²SCAN+rVV10": 4.0, "HSE06+rVV10": 4.0, "rev-vdW-DF2": 4.0, "RPBE": 4.0}, "highest_filled_and_lowest_empty_level_from_the_upper_vacuum_eV": {"r²SCAN+rVV10": [-5.13, -4.52], "HSE06+rVV10": [-5.38, -4.31]}}, "landing_from_below": {"height_A": -3.01, "nearest_neighbours_A": {"S": [2.37, 2.37, 2.38], "W": [2.97]}, "guest_hirshfeld_moment_muB": 4.33, "guest_bader_charge_e": 0.92, "largest_move_of_a_sheet_atom_A": 0.09, "cell_moment_muB": {"r²SCAN+rVV10": 4.0, "HSE06+rVV10": 4.0, "rev-vdW-DF2": 4.0, "RPBE": 4.0}, "highest_filled_and_lowest_empty_level_from_the_upper_vacuum_eV": {"r²SCAN+rVV10": [-5.02, -4.62], "HSE06+rVV10": [-5.27, -4.46]}}, "top_of_the_path": {"height_A": -0.06, "nearest_neighbours_A": {"S": [2.26, 2.31, 2.44, 2.6], "W": [2.31, 2.39, 2.51, 3.12]}, "guest_hirshfeld_moment_muB": 1.08, "guest_bader_charge_e": 0.79, "sheet_bonds_opened": ["S–W from 2.37 to 3.64 Å", "S–W from 2.38 to 3.27 Å"], "largest_move_of_a_sheet_atom_A": 1.3, "cell_moment_muB": {"r²SCAN+rVV10": 0.0, "HSE06+rVV10": 0.0, "rev-vdW-DF2": 0.0, "RPBE": 0.0}, "highest_filled_and_lowest_empty_level_from_the_upper_vacuum_eV": {"r²SCAN+rVV10": [-5.54, -5.2], "HSE06+rVV10": [-5.86, -5.16]}, "energy_of_bending_the_sheet_alone_eV": 5.53}, "path": {"about": "From above to below, in r²SCAN+rVV10, without the finer mesh. Energies count from the landing from above, and the images' include the smearing's entropy.", "steps": [{"minimum_eV": 0.0, "height_A": 2.06, "nearest_neighbours_A": {"W": [2.62, 2.73, 2.99]}}, {"hop": "climbed", "top_eV": 3.64, "images_height_A": [2.06, 2.04, 1.54, 0.88, 0.58, 0.11, -0.06, -0.41, -0.52], "images_eV": [0.0, 0.04, 0.99, 2.56, 3.48, 3.43, 3.64, 3.27, 2.27], "images_cell_moment_muB": [4.0, 4.0, 4.0, 0.0, 2.0, 0.0, 0.0, 2.0, 2.0], "its_dips_relaxed": [{"minimum_eV": 3.43, "height_A": 0.17, "nearest_neighbours_A": {"W": [2.19, 2.31, 2.53, 2.96], "S": [2.28, 2.38, 2.49, 2.49]}}]}, {"minimum_eV": 2.27, "height_A": -0.52, "nearest_neighbours_A": {"S": [2.21, 2.24, 2.39, 2.45], "W": [2.35, 2.72, 2.82, 3.07]}}, {"hop": "climbed", "top_eV": 2.87, "images_height_A": [-0.52, -0.73, -1.15, -1.48, -1.69, -2.12, -2.62, -3.01], "images_eV": [2.27, 2.42, 2.49, 2.46, 2.58, 2.87, 1.74, 1.23], "images_cell_moment_muB": [2.0, 2.0, 2.0, 2.0, 2.0, 2.0, 4.0, 4.0]}, {"minimum_eV": 1.23, "height_A": -3.01, "nearest_neighbours_A": {"S": [2.37, 2.37, 2.38], "W": [2.97]}}], "crosses_this_far_from_the_axis_A": 1.8, "higher_paths_tops_eV": [4.48]}, "structures": {"about": "Cartesian positions in Å, from r²SCAN+rVV10, of the guest and of 24 of the sheet's atoms about its way.", "cell": [[14.265, 8.236, 0.0], [-14.265, 8.236, 0.0], [0.0, 0.0, 17.0]], "empty": ["W 2.26 -0.50 -0.12", "S -3.84 1.38 1.53", "S -3.96 1.39 -1.59", "W -0.72 -0.42 -0.20", "S 0.77 -1.39 -1.75", "W -2.30 2.25 -0.09", "S -0.82 1.36 -1.75", "S -2.33 4.03 1.52", "S -2.40 4.11 -1.60", "W 0.70 2.21 -0.12", "S 2.15 1.24 1.50", "S 2.37 1.37 -1.62", "W -0.79 5.00 -0.03", "S 0.73 3.99 1.51", "S 0.80 4.10 -1.60", "W -2.32 -3.15 -0.02", "S -0.73 -4.01 1.53", "S -0.77 -4.12 -1.59", "W 0.80 -3.12 -0.10", "S -5.47 -1.34 1.58", "S -5.53 -1.37 -1.53", "W -3.89 -0.43 -0.02", "S -2.17 -1.25 1.49", "S -2.35 -1.36 -1.65"], "landing_from_above": ["Cr -0.49 0.92 1.89", "W 2.26 -0.50 -0.13", "S -3.83 1.36 1.54", "S -3.95 1.38 -1.58", "W -0.74 -0.51 -0.29", "S 0.84 -1.41 -1.82", "W -2.28 2.26 -0.08", "S -0.80 1.37 -1.75", "S -2.31 4.04 1.53", "S -2.39 4.12 -1.59", "W 0.73 2.28 -0.15", "S 2.12 1.25 1.53", "S 2.39 1.36 -1.62", "W -0.79 5.02 -0.03", "S 0.74 4.03 1.51", "S 0.81 4.16 -1.62", "W -2.33 -3.17 -0.03", "S -0.72 -4.01 1.51", "S -0.79 -4.14 -1.62", "W 0.79 -3.13 -0.14", "S -5.47 -1.35 1.59", "S -5.55 -1.38 -1.52", "W -3.90 -0.45 -0.02", "S -2.16 -1.26 1.48", "S -2.43 -1.40 -1.69"], "landing_from_below": ["Cr -0.83 -0.48 -3.18", "W 2.30 -0.43 -0.16", "S -3.85 1.36 1.54", "S -3.97 1.39 -1.59", "W -0.77 -0.45 -0.22", "S 0.84 -1.40 -1.77", "W -2.32 2.22 -0.10", "S -0.79 1.42 -1.77", "S -2.32 4.01 1.52", "S -2.40 4.11 -1.59", "W 0.77 2.21 -0.16", "S 2.19 1.27 1.50", "S 2.42 1.40 -1.67", "W -0.79 4.99 -0.03", "S 0.75 3.98 1.50", "S 0.82 4.13 -1.61", "W -2.34 -3.18 -0.03", "S -0.74 -4.01 1.54", "S -0.78 -4.14 -1.59", "W 0.76 -3.12 -0.10", "S -5.48 -1.34 1.58", "S -5.56 -1.37 -1.53", "W -3.92 -0.44 -0.03", "S -2.19 -1.26 1.47", "S -2.43 -1.40 -1.67"], "top_of_the_path": ["Cr -1.77 0.31 -0.05", "W 2.41 -0.51 -0.05", "S -3.66 1.38 1.38", "S -3.98 1.34 -1.63", "W -0.09 -1.08 0.72", "S 0.75 -1.38 -1.46", "W -2.35 2.62 -0.29", "S -0.86 1.48 -1.76", "S -2.36 4.20 1.46", "S -2.41 4.38 -1.81", "W 0.65 2.28 -0.12", "S 2.13 1.28 1.53", "S 2.33 1.37 -1.58", "W -0.80 5.10 -0.11", "S 0.67 4.05 1.50", "S 0.81 4.12 -1.62", "W -2.34 -3.18 0.04", "S -0.70 -4.04 1.58", "S -0.80 -4.12 -1.59", "W 0.89 -3.31 -0.13", "S -5.62 -1.39 1.64", "S -5.67 -1.44 -1.58", "W -4.12 -0.57 -0.02", "S -2.38 -1.34 1.65", "S -2.46 -1.34 -1.52"]}, "run_times": ["relaxation with r²SCAN+rVV10 in our DFT code (3 atoms): 5 s on 8 vCPUs (AMD EPYC).", "starting structures, relaxed by the learned potential PET-MAD-S 1.6 (79 atoms): 59 s on 4 vCPUs (AMD EPYC).", "r²SCAN+rVV10 relaxations in our DFT code, with searches for lower electronic states, 32 runs (79 to 80 atoms): 67 to 1,484 s each on 16 vCPUs (AMD EPYC, AMD EPYC 9755, Intel Xeon).", "a search for resting places and paths, by the learned potential PET-MAD-S 1.6 (80 atoms): 1,387 s on 8 vCPUs (Intel Xeon).", "r²SCAN+rVV10 climbing elastic band in our DFT code, with a search for lower electronic states at its top, 8 runs (80 atoms): 767 to 6,828 s each on 16 vCPUs (AMD EPYC, Intel Xeon).", "single points in our DFT code, with searches for lower electronic states, by r²SCAN+rVV10, rev-vdW-DF2, RPBE, 6 runs (1 to 80 atoms): 35 to 1,358 s each on 16 vCPUs (AMD EPYC, Intel Xeon, Intel Xeon 6975P-C).", "HSE06+rVV10 single point in our DFT code, started from r²SCAN+rVV10's, with searches for lower electronic states, 3 runs (80 atoms): 37 to 43 s each on one H100.", "single points in our DFT code, with searches for lower electronic states, by r²SCAN+rVV10 (79 atoms): 291 s on 16 vCPUs (AMD EPYC).", "HSE06+rVV10 single point in our DFT code, started from r²SCAN+rVV10's, with searches for lower electronic states, 2 runs (1 to 79 atoms): 17 to 31 s each on one H200.", "r²SCAN+rVV10 relaxation of the solid metal in our DFT code (2 atoms): 10 s on 8 vCPUs (AMD EPYC)."]}